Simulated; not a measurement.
{"formula": "La2Si2O7", "space_group": "P2_1/c", "property": "refractive index and optical absorption", "method": {"name": "r²SCAN by independent particles, moved to HSE06's gap, without excitons, local fields, phonons or spin–orbit coupling", "program": "dft", "known_error": "In our tests on 54 crystals with direct gaps over 1.2 eV, it missed the refractive index measured below the gap by 3% on average, while Abbe numbers were about a quarter too high, and absorption near the edge was often only half the measured."}, "notes": ["r²SCAN misplaces the f levels of La, so the transitions from or to them are unreliable.", "The onsets share the error of HSE06's gap. In our tests on 19 crystals other than halides to which it gave over 6 eV, HSE06 missed the measured gap, mostly an edge of absorption, by 0.65 eV on average, and was usually too narrow.", "The remaining notes are on the crystal's structure and ground state.", "A crystal with this formula and space group has been made, but this one began from another, predicted structure, and needn't have the same arrangement of atoms.", "The gap in r²SCAN is typically 20 to 30% too narrow, by our tests."], "caution": "The crystal's structure or ground state is in some doubt; see the notes after the results.", "values": {"refractive_index_at_long_wavelengths": 1.75, "electronic_permittivity": 3.06, "refractive_index_at_589_nm": 1.77, "refractive_index_at_589_nm_by_polarisation": {"at 10° from a": 1.73, "along b": 1.79, "nearly perpendicular to the ab plane": 1.79}, "birefringence_at_long_wavelengths": 0.058, "birefringence_at_589_nm": 0.061, "abbe_number": 56, "onset_of_direct_absorption_at_1_per_μm_eV": 6.78, "onset_above_band_gap_eV": 0.49, "onset_of_direct_absorption_at_10_per_μm_eV": 7.02, "direct_absorption_at_589_nm_per_μm": 0, "efficiency_of_an_ideal_solar_cell_0.5_μm_thick_by_direct_absorption_percent": 0.0}, "measured": ["Measured on La2Si2O7 (phase not stated): refractive index 1.752 (at 589 nm, least principal value).", "Measured on La2Si2O7 (phase not stated): refractive index 1.762 (at 589 nm, greatest principal value)."], "structure": {"cell": {"a": 4.713, "b": 11.574, "c": 5.885, "beta": 95.57}, "sites": [["La", "4e", 0.3769, 0.1478, 0.5942], ["Si", "4e", 0.1382, 0.6086, 0.3656], ["O", "2a", 0, 0, 0], ["O", "4e", 0.1194, 0.1938, 0.2323], ["O", "4e", 0.2839, 0.5556, 0.1463], ["O", "4e", 0.3681, 0.6773, 0.5384]], "relaxed_in": "r²SCAN", "starting_structure": "a calculated one from the Open Quantum Materials Database"}, "ground_state": {"method": "r²SCAN", "program": "dft", "energy_above_hull_meV_per_atom": 57, "magnetic_order": "none"}, "notes_on_the_results": {"notes": ["Every transition is moved up by 1.15 eV, which makes the least direct gap 6.40 eV, as in HSE06. The band gap in HSE06 is 6.29 eV, and without phonons nothing is absorbed between the two.", "The transition across r²SCAN's least direct gap, at Γ, is weak: its Kane energy 2|p|²/m is 0.13 eV, as a mean over polarisations. The first transition at that point whose mean Kane energy is 1 eV or more lies 1.00 eV higher.", "Direct absorption that is under 1 per μm, but can still matter in a thick piece, begins at the least direct gap of 6.40 eV.", "The polarisations' onsets lie close together: their spread, from where one reaches 1 per μm to where all do, is 0.06 eV.", "Up to 13 eV, the mean ε₂, smoothed, has a peak of 4.5 at 11.0 eV.", "The remaining notes are on the crystal's structure and ground state.", "The crystal lies 57 meV per atom above another structure of this formula, in space group P4_1."]}, "run_times": {"this_property": ["HSE06 single point with band energies (22 atoms, 16 k-points, bands at 6 k-points): 25 s on 16 vCPUs (AMD EPYC).", "r²SCAN single point with independent-particle optics, 2 runs (22 atoms, 56 k-points): 22 s (1 k-point for the optics, 91 empty bands) and 9.1 min (116 empty bands) on 4 vCPUs (AMD EPYC).", "Together these used 45 vCPU-minutes."]}}